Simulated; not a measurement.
{"formula": "Sr2TiO4", "space_group": "P2_1/c", "property": "Seebeck coefficient against doping and temperature", "of": {"carriers": "holes"}, "method": {"name": "Boltzmann equation at a constant relaxation time, on HSE06's bands with spin–orbit coupling, as our own script fitted them to its levels and r²SCAN's", "program": "The DFT code and BoltzTraP2 26.3.1", "known_error": "In our only tests with gaps over 1 eV in r²SCAN, on three oxides and TiCoSb, whose gaps reach 2.2 eV, it fell short of all 14 measured coefficients, typically by a third. Our checks add no k-points between the lines that a note describes, so a value can occasionally be off by several times what they show, above all where many bands cross near an edge, as in a supercell."}, "notes": ["Each mass is that of one parabolic band with as many holes and the same conductivity or Seebeck coefficient.", "The values without an axis are for grains of all orientations side by side. In so low a symmetry the axes are the conductivity's principal ones, which are found anew at each doping and temperature.", "While one sign of carrier conducts, the coefficient depends on how the relaxation time changes with energy, and not on its length. The second set of values has scattering in proportion to the density of states, which in doped crystals missed measurements by more, nearly always falling short, and sometimes had the wrong sign.", "Doping only moves the Fermi level in the static crystal's bands, which is crude at 10²¹ per cm³. Phonon drag and polarons are left out, and whether the crystal can be so doped or so heated isn't calculated.", "The remaining notes are on the crystal's structure and ground state.", "In a wide-gap oxide of Ti, V, Nb, Ta, Mo or W, the gap in r²SCAN is typically 0 to 15% below the measured edge of absorption, by our tests."], "caution": "Some of these results are doubtful; see the notes after them.", "values": {"net_doping_per_cm3": [1e+18, 1e+19, 1e+20, 1e+21], "seebeck_coefficient_microvolt_per_K": {"300 K": [707, 509, 313, 133], "600 K": [783, 584, 386, 191], "900 K": [822, 623, 425, 228]}, "seebeck_coefficient_with_scattering_by_density_of_states_microvolt_per_K": {"300 K": [643, 445, 250, 82], "600 K": [743, 545, 348, 161], "900 K": [796, 598, 400, 207]}, "seebeck_coefficient_by_axis_microvolt_per_K": {"best conducting": {"300 K": [685, 487, 290, 143], "600 K": [775, 577, 378, 178], "900 K": [799, 600, 402, 200]}, "second": {"300 K": [719, 521, 325, 100], "600 K": [758, 560, 362, 168], "900 K": [804, 605, 407, 212]}, "third": {"300 K": [816, 618, 427, 263], "600 K": [891, 692, 494, 292], "900 K": [909, 710, 511, 310]}}, "conductivity_over_relaxation_time_1e18_per_ohm_m_s": {"300 K": [0.0053, 0.052, 0.51, 4.1], "600 K": [0.0033, 0.033, 0.32, 2.9], "900 K": [0.0024, 0.024, 0.24, 2.2]}, "conductivity_over_relaxation_time_by_axis_1e18_per_ohm_m_s": {"best conducting": {"300 K": [0.0076, 0.076, 0.73, 6.3], "600 K": [0.0048, 0.048, 0.47, 4.3], "900 K": [0.0033, 0.033, 0.33, 3.0]}, "second": {"300 K": [0.0074, 0.074, 0.73, 5.2], "600 K": [0.0039, 0.039, 0.38, 3.1], "900 K": [0.0026, 0.026, 0.26, 2.3]}, "third": {"300 K": [0.00075, 0.0075, 0.075, 0.86], "600 K": [0.0012, 0.012, 0.12, 1.3], "900 K": [0.0014, 0.014, 0.14, 1.5]}}, "fermi_level_below_the_valence_band_top_eV": {"300 K": [-0.15, -0.09, -0.03, 0.04], "600 K": [-0.37, -0.25, -0.13, 0.0], "900 K": [-0.6, -0.43, -0.25, -0.06]}, "conductivity_mass_in_electron_masses": {"300 K": [5.4, 5.4, 5.5, 6.8], "600 K": [8.6, 8.6, 8.7, 9.7], "900 K": [12, 12, 12, 13]}, "seebeck_mass_in_electron_masses": {"300 K": [5.2, 5.2, 5.3, 5.2], "600 K": [4.7, 4.7, 4.7, 4.5], "900 K": [4.2, 4.2, 4.2, 4.1]}, "highest_power_factor_over_relaxation_time_1e10_W_per_m_K2_s": {"300 K": 7.8, "600 K": 11, "900 K": 12}, "doping_at_that_power_factor_per_cm3": {"300 K": 6e+20, "600 K": 1e+21, "900 K": 1e+21}, "seebeck_coefficient_at_that_power_factor_microvolt_per_K": {"300 K": 172, "600 K": 191, "900 K": 228}, "gap_of_these_bands_eV": 5.86}, "structure": {"cell": {"a": 5.956, "b": 7.296, "c": 11.12, "beta": 116.27}, "sites": [["Sr", "4e", 0.0107, 0.0014, 0.2974], ["Sr", "4e", 0.2877, 0.6541, 0.5668], ["Ti", "4e", 0.3548, 0.2176, 0.5832], ["O", "4e", 0.1425, 0.1651, 0.1366], ["O", "4e", 0.2648, 0.5175, 0.0547], ["O", "4e", 0.2839, 0.1667, 0.9249], ["O", "4e", 0.3147, 0.7443, 0.7991]], "relaxed_in": "r²SCAN", "starting_structure": "a guess, made by putting other elements into another crystal's structure, and relaxing or resizing it with learned potentials"}, "ground_state": {"method": "r²SCAN", "program": "dft", "energy_above_hull_meV_per_atom": 34, "magnetic_order": "none"}, "notes_on_the_results": {"notes": ["The holes are so heavy that they may hop rather than move in bands, which the calculation assumes.", "The bands are r²SCAN's, corrected by a fit to HSE06's own levels at 48 k-points. Near the edges the fit misses a point that is left out of it by about 10 meV, on average.", "The bands have a gap of 5.86 eV, against a gap of 4.90 eV in r²SCAN with spin–orbit coupling.", "Within 0.3 eV of their top, the valence bands have maxima at the zone-boundary point k = (0.5, 0, 0) (one valley), at the zone-boundary point k = (0, 0, 0.5) (one valley, 0.08 eV lower), at the zone-boundary point k = (0.5, 0, 0) (one valley, 0.08 eV lower), at a point near k = (0.3, 0, −0.08) (2 valleys, 0.16 eV lower) and further off at other points. Here k is in the reciprocal axes of the conventional cell. Valleys with a barrier of under 15 meV between them count as one. Where two bands cross, the interpolation can make the crossing look like a valley.", "The sums count the calculated bands' states within 1.2 eV of the band edges, with BoltzTraP2's limit on the Fermi function's argument (fd._FD_XMAX) set to 60. For the second set, our script finds the mean squared velocity at each energy in bins of 0.005 meV, on up to eight randomly shifted k-meshes.", "BoltzTraP2 interpolated the bands from 385 k-points that symmetry leaves distinct, and misses further points near the edges by about 1 meV. The crystal's lattice planes lie up to 10.0 Å apart, so each k-point near a band edge was put on a line of 12 across the zone, at right angles to those planes. As a check, the sums were repeated with lines of half as many, and with a Fourier series that is smoother from one line to the next, each time with other random shifts. That changes the given tables of Seebeck coefficients and conductivities by 3% or less, with a coefficient's size taken as at least 86 μV/K and at most 500.", "The highest power factor is sought among the dopings of 10¹⁷ to 10²¹ per cm³ that give the coefficient the carriers' own sign, and leave the Fermi level within 0.5 eV of the gap. At 600 and 900 K it is still rising at one of those limits.", "The remaining notes are on the crystal's structure and ground state.", "The crystal lies 34 meV per atom above another structure of this formula, a measured one (COD 1517788) in space group I4/mmm."]}, "run_times": {"this_property": ["r²SCAN+SOC single point with band energies, 5 runs (28 atoms, 24 k-points): from 20 s (bands at 6 k-points) to 3.2 min (bands at 56 k-points) on 16 vCPUs (Intel Xeon), summing to 7.5 min.", "Gaussian-process model of a hybrid's correction to the bands, 4 runs: 1 to 2 s each on 4 vCPUs (AMD EPYC), summing to 6 s.", "HSE06+SOC single point with band energies, 7 runs (28 atoms, 12 k-points, bands at 6 k-points, light settings): 88 s to 3.6 min each on 32 vCPUs (Intel Xeon), summing to 19 min.", "r²SCAN+SOC single point with band energies, 5 runs (28 atoms, 24 k-points): from 65 s (bands at 53 k-points) to 3.2 min (bands at 54 k-points) on 16 vCPUs (Intel Xeon), summing to 10 min.", "BoltzTraP2, band interpolation and Boltzmann transport, 3 runs (28 atoms, 32 bands): from 35 s (385 irreducible k-points) to 37 s (262 irreducible k-points) on 4 vCPUs (AMD EPYC), summing to 1.8 min.", "BoltzTraP2, band interpolation and search for valleys (28 atoms, 32 bands, 123 irreducible k-points): 4 s on 4 vCPUs (AMD EPYC).", "Together these used 15 vCPU-hours."]}}